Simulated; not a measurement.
{"formula": "BaY2NiO5", "space_group": "Immm", "property": "surface energy and band edges", "of": {"face": "(0 1 0)", "termination": "2 O, with BaY2NiO at 1.38 Å beneath it as cut"}, "method": {"name": "r²SCAN+U (U = 2.4 eV on Ni) on a slab, with HSE06 for the band edges that are marked so", "program": "dft", "known_error": "Magnets with a gap are untested, and on ten faces of other crystals ionisation energies were on average 0.8 eV too low in r²SCAN and 0.4 eV off in HSE06, and up to 1.7 and 1.1 too low. No slab in those tests had a U."}, "notes": ["The slab was started in the crystal's magnetic order, and no other was tried at the face.", "The band edges are the crystal's own, and leave out the face's states in the gap.", "The moments are sizes, for each element's outermost atoms, however deep those lie. Each is within a sphere whose radius is about 0.4 of its atom's shortest bond, so a change in that bond at the face changes the value by that alone.", "The cut parts a slightly buckled plane of atoms, and a face that ends in the whole plane can have very different values.", "The cut breaks 23.4 Ba–O (2.88 to 2.94 Å) and 9.3 Y–O (2.25 Å) bonds per nm², for the two new faces together.", "With a U, the d or f electrons at a face may have several states, and no other was sought.", "The slab is bare and stoichiometric. A learned potential (PET-OMat) chose its cut and starting positions, from which r²SCAN+U relaxed it, with its middle held. A reconstruction may have been missed.", "The remaining notes are on the crystal's structure and ground state.", "A real form can lie above another if it is made at high pressure or temperature. DFT can also misrank two forms, as r²SCAN puts rutile above anatase, and hcp Co above bcc.", "In our tests on oxides of divalent Mn or Ni, the gap in r²SCAN with a U was mostly too narrow, by up to 1.8 eV.", "r²SCAN+U can choose the wrong magnetic order, or give one to a crystal that really has none."], "caution": "Some of these results are doubtful; see the notes after them.", "structure": {"cell": {"a": 3.772, "b": 5.761, "c": 11.346}, "sites": [["Ba", "2a", 0, 0, 0], ["Y", "4j", 0.5, 0, 0.297], ["Ni", "2c", 0.5, 0.5, 0], ["O", "2d", 0.5, 0, 0.5], ["O", "8l", 0, 0.2404, 0.3508]], "relaxed_in": "r²SCAN+U (U = 2.4 eV on Ni)", "starting_structure": "a measured one from the Crystallography Open Database", "slab": {"atoms": 108, "thickness_A": 17.3, "surface_cell": {"a": 7.54, "b": 11.96, "gamma": 71.6}}}, "values": {"surface_energy_J_per_m2": 1.07, "ionisation_energy_eV": 5.54, "electron_affinity_eV": 2.82, "ionisation_energy_hse06_eV": 6.18, "electron_affinity_hse06_eV": 2.53, "gap_at_face_eV": 2.49, "empty_surface_states_below_conduction_bottom_eV": 0.22, "tensile_surface_stress_averaged_over_directions_N_per_m": 2.0, "outer_atoms_move_out_from_slab_middle_A": {"O": -0.53}, "moment_within_spheres_of_topmost_atoms_μB": {"Ni": 1.57}, "their_moment_within_spheres_in_the_crystal_μB": {"Ni": 1.61}}, "ground_state": {"method": "r²SCAN+U", "program": "dft", "energy_above_hull_meV_per_atom": 9, "magnetic_order": "antiferromagnetic"}, "notes_on_the_results": {"notes": ["Relaxing moves O atoms by up to 1.6 Å, so the values are of a face that has rearranged, and may no longer end as it was cut.", "The remaining notes are on the crystal's structure and ground state.", "The crystal lies 9 meV per atom above another structure of this formula, one built by analogy with a form of BaY₂CoO₅, in space group Pnma."]}, "run_times": {"this_property": ["The learned potential PET-OMat, first guess at the structure, which DFT may not use (18 atoms): 11 s on 4 vCPUs (AMD EPYC).", "The learned potential PET-OMat, screening and relaxations of candidate slabs, 5 runs: from 8 s (at most 96 atoms) to 5.6 min (at most 96 atoms, 11 faces) on 16 vCPUs, summing to 13 min.", "r²SCAN+U relaxation in a fixed cell, 6 runs (spin-polarised, cell with vacuum): from 47 s (36 atoms, 9 k-points, 6 steps) to 2.9 min (162 atoms, 3 k-points, 7 steps) on 16 vCPUs (AMD EPYC), summing to 10 min.", "r²SCAN+U single point, 11 runs (spin-polarised): from 19 s (36 atoms, 4 k-points, cell with vacuum) to 2.6 min (162 atoms, 4 k-points, cell with vacuum) on 16 vCPUs (AMD EPYC), summing to 9.6 min.", "r²SCAN+U single point (18 atoms, 60 k-points, spin-polarised): 32 s on 4 vCPUs (AMD EPYC).", "r²SCAN+U single point with band energies, 3 runs (spin-polarised, cell with vacuum): from 1.9 min (54 atoms, 12 k-points, bands at 20 k-points) to 7.0 min (162 atoms, 4 k-points, bands at 13 k-points) on 16 vCPUs, summing to 13 min.", "r²SCAN+U single point with band energies (18 atoms, 30 k-points, bands at 1 k-point, spin-polarised): 17 s on 4 vCPUs (AMD EPYC).", "HSE06 single point with band energies (18 atoms, 30 k-points, bands at 2 k-points, spin-polarised): 33 s on 16 vCPUs (AMD EPYC).", "HSE06 single point, 3 runs (spin-polarised, cell with vacuum): from 99 s (36 atoms, 4 k-points) to 10 min (108 atoms, 3 k-points) on 16 vCPUs (AMD EPYC), summing to 17 min.", "Together these used 17 vCPU-hours.", "These runs were for 3 cuts of its faces together."]}}